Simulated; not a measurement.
{"formula": "Sr2Au3Zn", "space_group": "Fmmm", "property": "orbital make-up of the electronic states", "method": {"name": "r²SCAN, with Löwdin's projections of the states", "program": "our DFT code", "known_error": "In our tests on 61 crystals, our DFT code and VASP agreed within 0.05 eV on a centre and 1 point on a share nine times in ten, but another choice of orbitals often changes a share by 10 to 60% of itself, and typically moves a centre by 0.1 eV, or by 0.3 for an early metal's d and 0.7 for a metal's p."}, "notes": ["Our DFT code projects the states on free atoms' orbitals, made orthogonal by Löwdin's method, and our own script averages over energy, so counts and shares are approximate.", "A shell's centre is the mean energy of the middle 80% of its filled states, over all its element's atoms, and its marks are the means around their 10% and 90% points. Its count includes its share of the bonds, so a formally empty shell has one too.", "In our tests against measurement (in arXiv:1505.05245 and arXiv:2007.11150), r²SCAN put the d states of Zn and Cd 1.6 to 3.2 eV too high.", "Energies are from the Fermi level, and states are counted down to −12 eV, or −17 for Zn 3d. A shell may have gaps between its marks, so its centre is a mean and needn't be a level. Weight in a distant band can pull a mark far out, and the centre too.", "Densities of states are of both spins, and are converged to about 5%, except beside narrow peaks and in dips. Those at the Fermi level are averaged over about 0.1 eV, so beside a steep edge they take in its tail.", "The empty d shell of Sr is projected on for the shares, and not for the counts.", "The d shell of Sr is wide enough to take in part of the neighbours' states, so its weight at the Fermi level can be too high.", "These states are calculated without spin–orbit coupling, which would split Au 5d."], "caution": "Some of these results are doubtful; see the notes after them.", "values": {"filled_shells": {"Au 5d": {"electrons_per_atom": 9.8, "centre_eV": -4.63, "lower_mark_eV": -5.7, "upper_mark_eV": -3.6}, "Zn 3d": {"electrons_per_atom": 10.0, "centre_eV": -7.67, "lower_mark_eV": -7.8, "upper_mark_eV": -7.2}}, "states_at_the_fermi_level_per_eV_per_atom": 0.52, "mean_states_per_eV_per_atom_in_ranges_from_the_fermi_level": {"−1.5 to 0 eV": 0.28, "−0.3 to 0 eV": 0.41, "0 to 0.3 eV": 0.57, "0 to 1.5 eV": 0.58}, "shares_at_the_fermi_level_percent": {"Sr 4d": 37, "Au 5d": 5, "the rest": 57}, "states_at_the_fermi_level_per_eV_per_atom_of_its_element": {"Sr 4d": 0.59, "Au 5d": 0.052, "Zn 3d": 0.006}}, "structure": {"cell": {"a": 8.078, "b": 9.311, "c": 16.083}, "sites": [["Sr", "8f", 0.25, 0.25, 0.25], ["Sr", "8g", 0.2442, 0, 0], ["Au", "8i", 0, 0, 0.1736], ["Au", "16m", 0, 0.2383, 0.4132], ["Zn", "8i", 0, 0, 0.3334]], "relaxed_in": "r²SCAN", "starting_structure": "a calculated one from the Alexandria database"}, "ground_state": {"method": "r²SCAN", "program": "our DFT code", "energy_above_hull_meV_per_atom": 1, "magnetic_order": "none"}, "notes_on_the_results": {"notes": ["Within 1.5 eV of the Fermi level the density of states, per eV and atom and averaged over about 0.1 eV, is highest (0.67) at +1.20 eV. Within 1.5 eV of the Fermi level it is lowest (0.21) at −0.80 eV.", "The rest of the states lies in shells that aren't named, such as most elements' outer s, or in no orbital, as between the atoms. At the Fermi level it is so large that the named shells are a poor description. Most metals' empty p shells aren't projected on, so their neighbours' counts and shares take in part of that weight."]}, "run_times": {"this_property": ["Our DFT code, r²SCAN single point with density of states, 2 runs (12 atoms, 6×6×6 k-mesh, 12×12×12 k-mesh for the density of states): 48 to 51 s each on 16 vCPUs (AMD EPYC).", "Of these, the runs added for the analysis of the shells (methods run: r²SCAN) used 13 vCPU-minutes.", "Of these, the runs added for the analysis of the Fermi level (methods run: r²SCAN) used 14 vCPU-minutes.", "A calculation may also rest on runs that weren't added for it."]}}